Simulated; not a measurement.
{"material": "amorphous SiO₂/largely crystalline HfO₂ with an oxide layer of 50% Rb and 50% Tb", "family": "dipole layers between amorphous silica and largely crystalline hafnia", "design": {"dopant": "Rb", "codopant": "Tb", "share": 50}, "added_cations_1e14_per_cm2": {"Rb": 3.63, "Tb": 3.63}, "method": "Learned potentials made this structure. NEP89 quenched the two films, and PET-MAD relaxed them, and then, with every mass set to 25 u, melted the middle of the stack at 5000 K, held it at 3200 K for 4.5 ps, cooled it to 1400 K in 9 ps and then to 100 K, and relaxed it. r²SCAN in our DFT code at 500 eV (PAW, Γ point, dipole correction) then relaxed it for up to 12 steps, towards 0.12 eV/Å. Atoms tagged 0 stayed where the potentials put them, and those tagged 2 moved as one body. The undoped stacks' and crystalline oxides' values were calculated beforehand in our DFT code, with the same PAW files. A threshold shift is the vacuum step of a blank, which is the same stack with a layer of HfO₂, less this stack's. The learned potential is poor for open 4f shells, so it melted Y in place of Tb, and only the DFT relaxation tells the two apart. There Tb is trivalent, with its 4f electrons held in the core, so their levels are left out of the gap.", "check_against_measurements": "This method missed its check: for six elements, differences between mean shifts were 0.32 V off, where 0.25 was allowed and predicting no change gives 0.44. That supports a large change's direction, and not its size. The other quantities are unchecked. No measured shift was compared for Rb. No measured shift was compared for Tb.", "limits": "There is no silicon channel, gate metal or fixed charge, and the layer was put at the interface by hand. The potentials have no explicit long-range electrostatics. PET-MAD's energies favour large dipoles more than r²SCAN's do, so it probably exaggerates differences between layers. The slab's free faces can set its gap. The melt's height is fixed by an assumed volume for each oxide, which the added thickness mostly repeats.", "note": "This is one small glass. Its step scatters from glass to glass by 0.6 to 1.2 V, depending on the layer, so only the mean of many is a prediction. A state's shares are as our DFT code divides it among the atoms, and another division would give other shares.", "caution": "Some of these results are doubtful; see the notes after them.", "zero_of_the_shifts": "The blank only adds HfO₂ to HfO₂, which should shift nothing, yet its vacuum step lies 0.26 ± 0.05 V from that of the stack with no layer, for an unknown cause. So the zero of these shifts is unsure by about that much, and those from the blank were mostly more negative than the measured ones.", "threshold_shift_of_all_cells_V": {"mean": -1.155, "standard_error": 0.095, "cells": 125, "mean_from_the_stack_with_no_layer": -0.887}, "r2SCAN": {"vacuum_step_hafnia_less_silica_eV": 1.241, "slab_gap_eV": 3.201, "highest_filled_state_shares": {"O": 0.95, "Si": 0.0, "Hf": 0.04, "Tb": 0.0, "Rb": 0.0}, "lowest_empty_state_shares": {"O": 0.7, "Si": 0.27, "Hf": 0.0, "Tb": 0.0, "Rb": 0.03}, "threshold_shift_V": -2.669, "largest_force_left_eV_per_angstrom": 0.071, "dopants": {"Rb": {"effective_coordination_number": 5.45, "oxygen_bond_angstrom": 2.929, "share_of_its_oxygens_on_Si": 0.76, "share_of_its_oxygens_on_Hf": 0.28}, "Tb": {"effective_coordination_number": 5.34, "oxygen_bond_angstrom": 2.254, "share_of_its_oxygens_on_Si": 0.39, "share_of_its_oxygens_on_Hf": 0.61}}, "Si_O_Si_bridges": 44, "oxygens_on_one_Si": 8, "O_O_bonds": 0}, "structure_from_the_learned_potentials": {"cell_angstrom": [10.5, 10.5, 29.0], "elements": "O Si Si Si O O O Si O O O Si Si O Si O Si Si Si O Si O O Si O O O Si Si O O O O O Si O O Si O O Si O O O O Si O O Si O O O O Si O Si O O O Si Si O O Si O O O O O O O O O O O O O O O Hf O O O Hf O O O Hf O O Hf O Hf O O O O Hf O O O Hf O O Hf O O Hf Hf Hf O O O Hf O Hf O O O O O Hf Hf Hf Hf O O O Hf Hf O O Hf O O O Hf Hf Hf O Hf O O O Tb O O O Rb O O Rb Tb O O O Rb Tb Tb Rb", "tags": "0011110000011011100100011010011000111010011111001101010011111000110111101221211111121212122121112112222112212112212122121212211112221222112122211111111111111111", "positions_angstrom": [[3.377, 3.662, 5.758], [4.443, 4.417, 6.742], [7.393, 6.845, 8.77], [4.373, 10.08, 12.743], [8.618, 7.172, 12.506], [2.516, 8.725, 10.76], [4.053, 10.207, 8.206], [3.452, 9.07, 7.204], [10.32, 10.194, 5.571], [0.429, 7.787, 6.855], [9.6, 4.135, 7.069], [3.212, 7.636, 11.79], [4.859, 0.207, 9.558], [0.727, 4.237, 5.114], [4.728, 3.97, 14.711], [5.814, 10.209, 13.396], [1.009, 8.133, 11.048], [1.226, 7.245, 8.203], [0.24, 4.218, 8.188], [5.889, 2.834, 14.387], [5.361, 7.169, 6.686], [0.87, 9.965, 8.026], [9.397, 2.346, 5.081], [8.826, 8.794, 12.37], [0.797, 1.26, 9.867], [4.699, 8.564, 6.299], [8.59, 4.022, 16.528], [9.644, 3.925, 5.482], [10.428, 0.563, 8.701], [10.371, 8.969, 11.799], [9.024, 0.141, 9.355], [4.219, 6.012, 6.619], [7.773, 5.666, 7.714], [6.551, 6.678, 5.694], [0.97, 2.743, 10.49], [4.73, 1.83, 9.511], [10.374, 3.657, 9.636], [0.819, 9.331, 6.526], [4.307, 4.872, 13.355], [2.749, 7.837, 8.041], [1.814, 3.294, 5.961], [8.172, 8.268, 8.797], [3.251, 0.399, 13.522], [3.98, 8.44, 12.936], [6.518, 5.54, 12.328], [4.987, 5.214, 11.941], [6.019, 4.172, 6.349], [0.948, 5.666, 8.299], [7.819, 9.611, 9.646], [6.437, 10.355, 9.252], [9.992, 1.498, 7.448], [1.68, 7.005, 12.11], [1.41, 1.772, 5.55], [4.017, 3.263, 9.709], [2.364, 9.515, 6.075], [7.235, 5.285, 6.204], [4.176, 6.456, 11.254], [2.5, 3.217, 10.274], [0.487, 7.688, 9.595], [9.598, 3.203, 12.826], [8.008, 5.856, 11.801], [4.112, 3.984, 8.266], [5.928, 7.349, 8.214], [10.37, 1.303, 5.867], [7.72, 6.102, 10.188], [0.514, 2.935, 11.999], [1.483, 3.366, 7.559], [7.787, 9.281, 11.213], [4.512, 10.291, 11.072], [9.02, 4.646, 12.174], [4.944, 4.038, 10.808], [8.346, 4.826, 5.088], [1.527, 9.288, 19.892], [3.3, 5.376, 22.102], [10.298, 0.125, 22.099], [8.543, 1.487, 20.305], [6.798, 7.904, 21.912], [5.039, 1.524, 20.195], [5.006, 4.078, 20.12], [3.269, 8.229, 19.706], [6.834, 9.602, 18.158], [1.491, 1.51, 20.145], [10.122, 3.245, 14.354], [10.299, 3.902, 23.488], [3.28, 1.626, 18.243], [8.547, 2.609, 23.859], [8.627, 4.011, 19.847], [1.549, 1.239, 22.381], [3.235, 9.653, 18.035], [5.048, 7.861, 23.867], [3.3, 3.901, 23.484], [6.631, 6.838, 18.147], [5.05, 1.238, 22.382], [0.298, 4.061, 17.903], [1.545, 6.774, 20.27], [5.207, 0.859, 16.453], [3.297, 2.65, 21.898], [8.49, 0.235, 18.664], [8.443, 1.395, 15.95], [1.553, 5.049, 23.918], [3.299, 0.123, 22.096], [8.549, 6.494, 22.399], [1.548, 2.608, 23.852], [6.583, 4.253, 18.27], [1.619, 5.498, 18.668], [8.549, 10.305, 23.915], [10.3, 5.378, 22.106], [6.785, 8.127, 19.715], [10.298, 9.158, 23.494], [1.53, 0.333, 18.419], [3.267, 6.83, 18.225], [5.049, 2.607, 23.854], [10.291, 2.654, 21.9], [10.004, 2.619, 16.346], [5.049, 5.048, 23.917], [10.277, 8.132, 19.726], [10.29, 7.905, 21.913], [8.546, 7.862, 23.874], [8.485, 2.105, 12.508], [6.798, 2.652, 21.899], [5.04, 6.746, 20.231], [8.548, 1.242, 22.384], [6.797, 2.977, 19.874], [5.051, 6.49, 22.395], [6.8, 3.901, 23.487], [10.215, 9.631, 18.173], [8.531, 9.285, 20.049], [3.291, 4.343, 18.266], [5.037, 0.322, 18.42], [3.299, 9.157, 23.491], [6.801, 5.377, 22.104], [1.55, 10.304, 23.912], [10.332, 2.951, 19.794], [5.048, 10.304, 23.913], [1.546, 7.862, 23.866], [8.551, 5.05, 23.919], [4.989, 5.51, 18.587], [3.307, 2.93, 19.784], [6.799, 9.156, 23.493], [1.219, 1.076, 16.411], [1.549, 6.491, 22.396], [6.8, 0.124, 22.099], [3.297, 7.902, 21.91], [8.547, 6.798, 20.176], [7.392, 0.963, 13.988], [10.476, 6.777, 18.173], [5.016, 9.264, 19.873], [1.544, 4.089, 20.148], [7.556, 2.82, 9.851], [5.309, 4.814, 15.965], [3.305, 3.306, 15.079], [0.083, 9.078, 15.525], [6.69, 2.925, 16.523], [10.032, 1.66, 18.255], [8.633, 9.581, 13.718], [6.866, 1.647, 18.369], [1.562, 5.195, 14.251], [3.267, 1.267, 15.551], [8.546, 5.486, 18.223], [5.657, 8.084, 15.688]]}, "structure_after_r2SCAN": {"cell_angstrom": [10.5, 10.5, 29.0], "elements": "O Si Si Si O O O Si O O O Si Si O Si O Si Si Si O Si O O Si O O O Si Si O O O O O Si O O Si O O Si O O O O Si O O Si O O O O Si O Si O O O Si Si O O Si O O O O O O O O O O O O O O O Hf O O O Hf O O O Hf O O Hf O Hf O O O O Hf O O O Hf O O Hf O O Hf Hf Hf O O O Hf O Hf O O O O O Hf Hf Hf Hf O O O Hf Hf O O Hf O O O Hf Hf Hf O Hf O O O Tb O O O Rb O O Rb Tb O O O Rb Tb Tb Rb", "tags": "0011110000011011100100011010011000111010011111001101010011111000110111101221211111121212122121112112222112212112212122121212211112221222112122211111111111111111", "positions_angstrom": [[3.377, 3.662, 5.758], [4.443, 4.417, 6.742], [7.406, 6.883, 8.739], [4.266, 10.052, 12.682], [8.527, 7.217, 12.559], [2.413, 8.795, 10.733], [4.053, 10.207, 8.206], [3.452, 9.07, 7.204], [10.32, 10.194, 5.571], [0.429, 7.787, 6.855], [9.6, 4.135, 7.069], [3.162, 7.652, 11.672], [4.862, 0.211, 9.542], [0.727, 4.237, 5.114], [4.431, 4.03, 14.346], [5.687, 10.224, 13.356], [0.939, 8.139, 11.023], [1.226, 7.245, 8.203], [0.24, 4.218, 8.188], [5.651, 2.96, 14.038], [5.361, 7.169, 6.686], [0.87, 9.965, 8.026], [9.397, 2.346, 5.081], [8.742, 8.834, 12.357], [0.801, 1.268, 9.856], [4.699, 8.564, 6.299], [8.18, 4.239, 16.282], [9.644, 3.925, 5.482], [10.428, 0.563, 8.701], [10.294, 8.949, 11.783], [9.026, 0.148, 9.352], [4.219, 6.012, 6.619], [7.773, 5.666, 7.714], [6.551, 6.678, 5.694], [0.961, 2.747, 10.498], [4.707, 1.83, 9.522], [10.369, 3.644, 9.618], [0.819, 9.331, 6.526], [4.043, 5.013, 13.041], [2.749, 7.837, 8.041], [1.814, 3.294, 5.961], [8.166, 8.316, 8.682], [3.066, 0.331, 13.365], [3.918, 8.398, 12.861], [6.412, 5.659, 12.25], [4.911, 5.344, 11.753], [6.019, 4.172, 6.349], [0.948, 5.666, 8.299], [7.808, 9.624, 9.591], [6.44, 10.396, 9.201], [9.992, 1.498, 7.448], [1.652, 6.969, 11.993], [1.41, 1.772, 5.55], [4.004, 3.267, 9.704], [2.364, 9.515, 6.075], [7.235, 5.285, 6.204], [4.168, 6.586, 10.976], [2.493, 3.228, 10.276], [0.436, 7.701, 9.557], [9.503, 3.278, 12.724], [7.93, 5.936, 11.785], [4.112, 3.984, 8.266], [5.928, 7.349, 8.214], [10.37, 1.303, 5.867], [7.716, 6.21, 10.169], [0.457, 2.96, 11.982], [1.483, 3.366, 7.559], [7.732, 9.233, 11.136], [4.495, 10.228, 11.014], [8.928, 4.7, 12.036], [4.975, 4.108, 10.692], [8.346, 4.826, 5.088], [1.078, 9.609, 19.659], [2.835, 5.71, 21.857], [9.834, 0.459, 21.854], [8.083, 1.819, 20.053], [6.334, 8.237, 21.667], [4.574, 1.849, 19.946], [4.553, 4.395, 19.904], [2.814, 8.534, 19.464], [6.392, 9.88, 17.924], [1.067, 1.843, 19.92], [9.933, 3.439, 14.252], [9.835, 4.236, 23.243], [2.83, 1.909, 17.994], [8.083, 2.942, 23.614], [8.188, 4.326, 19.565], [1.084, 1.572, 22.136], [2.776, 9.936, 17.759], [4.584, 8.194, 23.622], [2.835, 4.234, 23.239], [6.169, 7.117, 17.92], [4.586, 1.572, 22.137], [-0.093, 4.33, 17.629], [1.088, 7.104, 20.012], [4.807, 1.106, 16.233], [2.833, 2.983, 21.653], [8.046, 0.536, 18.415], [8.083, 1.569, 15.87], [1.088, 5.382, 23.673], [2.834, 0.456, 21.851], [8.084, 6.828, 22.154], [1.084, 2.942, 23.607], [6.111, 4.537, 18.01], [1.173, 5.802, 18.441], [8.085, 10.639, 23.67], [9.835, 5.712, 21.861], [6.342, 8.435, 19.482], [9.833, 9.492, 23.249], [1.08, 0.633, 18.227], [2.814, 7.125, 17.977], [4.584, 2.941, 23.609], [9.827, 2.987, 21.656], [9.649, 2.857, 16.223], [4.585, 5.381, 23.672], [9.815, 8.434, 19.486], [9.825, 8.239, 21.668], [8.082, 8.196, 23.629], [8.416, 2.164, 12.37], [6.333, 2.985, 21.654], [4.569, 7.078, 19.991], [8.084, 1.575, 22.139], [6.354, 3.283, 19.634], [4.587, 6.824, 22.15], [6.336, 4.234, 23.242], [9.763, 9.904, 17.938], [8.078, 9.608, 19.814], [2.844, 4.635, 18.02], [4.594, 0.618, 18.209], [2.834, 9.49, 23.246], [6.336, 5.71, 21.859], [1.086, 10.637, 23.668], [9.891, 3.269, 19.595], [4.583, 10.637, 23.668], [1.082, 8.196, 23.621], [8.086, 5.383, 23.674], [4.535, 5.796, 18.404], [2.857, 3.225, 19.544], [6.335, 9.49, 23.248], [0.776, 1.306, 16.193], [1.085, 6.825, 22.151], [6.335, 0.457, 21.854], [2.832, 8.235, 21.665], [8.094, 7.121, 19.906], [7.228, 1.093, 13.885], [10.041, 7.07, 17.907], [4.556, 9.579, 19.627], [1.087, 4.418, 19.919], [7.527, 2.871, 9.789], [4.907, 4.92, 15.599], [3.007, 3.328, 14.618], [-0.03, 9.097, 15.495], [6.282, 3.154, 16.287], [9.654, 1.925, 18.094], [8.533, 9.703, 13.644], [6.407, 1.923, 18.158], [1.396, 5.429, 14.396], [2.85, 1.361, 15.349], [8.08, 5.784, 17.948], [5.363, 8.329, 15.558]]}, "notes_on_the_results": {"known_limit": "Where our DFT code holds a lanthanide's 4f shell in the core, it uses pslibrary's PAW files with an added f projector. That projector was set by agreement with VASP, so a repeat in VASP isn't wholly independent. "}, "run_times": ["melt and quench of 2 cells with the learned potential PET-MAD, 64 runs (160 atoms): 2,003 to 4,885 s each on 4 vCPUs (AMD EPYC, Intel Xeon).", "r²SCAN relaxation in our DFT code, 125 runs (160 atoms): 117 to 984 s each on 16 vCPUs (AMD EPYC, Intel Xeon).", "HSE06 single point in our DFT code, 4 runs (160 atoms): 508 to 634 s each on 16 vCPUs (AMD EPYC)."]}